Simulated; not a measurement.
{"formula": "In(IO3)3", "space_group": "R-3", "property": "orbital make-up of the electronic states", "method": {"name": "r²SCAN+rVV10, with Löwdin's projections of the states", "program": "our DFT code", "known_error": "In our tests on 61 crystals, our DFT code and VASP agreed within 0.05 eV on a centre and 1 point on a share nine times in ten, but another choice of orbitals often changes a share by 10 to 60% of itself, and typically moves a centre by 0.1 eV, or by 0.3 for an early metal's d and 0.7 for a metal's p."}, "notes": ["Our DFT code projects the states on free atoms' orbitals, made orthogonal by Löwdin's method, and our own script averages over energy, so counts and shares are approximate.", "A shell's centre is the mean energy of the middle 80% of its filled states, over all its element's atoms, and its marks are the means around their 10% and 90% points. Its count includes its share of the bonds, so a formally empty shell has one too.", "What a shell has below the lowest energy that is counted, as in the 2s bands of N, O and F, is left out, so its count can be short.", "Energies are from the valence-band top, and states are counted down to −12 eV, or −17 for In 5s. A shell may have gaps between its marks, so its centre is a mean and needn't be a level. Weight in a distant band can pull a mark far out, and the centre too.", "The shares of the highest filled and the lowest empty state are means over any states that are degenerate with them. Those within 0.3 eV can differ, since a flatter band nearby can outweigh that state.", "The rest of the states lies in shells that aren't named, such as most elements' outer s, or in no orbital, as between the atoms.", "These states are calculated without spin–orbit coupling, which would split I 5p and In 5p.", "The remaining notes are on the crystal's structure and ground state.", "The gap in r²SCAN+rVV10 is typically 20 to 30% too narrow, by our tests."], "values": {"filled_shells": {"In 5s": {"electrons_per_atom": 0.5, "centre_eV": -5.44, "lower_mark_eV": -9.2, "upper_mark_eV": -2.2}, "In 5p": {"electrons_per_atom": 0.8, "centre_eV": -3.8, "lower_mark_eV": -7.6, "upper_mark_eV": -1.3}, "I 5p": {"electrons_per_atom": 2.2, "centre_eV": -4.81, "lower_mark_eV": -6.9, "upper_mark_eV": -2.0}, "O 2p": {"electrons_per_atom": 4.9, "centre_eV": -2.07, "lower_mark_eV": -5.5, "upper_mark_eV": -0.4}}, "shares_within_0.3_eV_of_the_valence_band_top_percent": {"O 2p": 86, "I 5p": 5, "the rest": 9}, "shares_within_0.3_eV_of_the_conduction_band_bottom_percent": {"I 5p": 50, "O 2p": 19, "In 5s": 13, "In 5p": 1, "the rest": 18}, "shares_of_the_highest_filled_state_percent": {"O 2p": 84, "I 5p": 5, "the rest": 10}, "shares_of_the_lowest_empty_state_percent": {"I 5p": 51, "O 2p": 18, "In 5s": 12, "In 5p": 1, "the rest": 18}}, "structure": {"cell": {"a": 9.715, "c": 14.076}, "sites": [["In", "6c", 0, 0, 0.1766], ["I", "18f", 0.0049, 0.2971, 0.5822], ["O", "18f", 0.0311, 0.1862, 0.2728], ["O", "18f", 0.0301, 0.7547, 0.5432], ["O", "18f", 0.0454, 0.201, 0.9086]], "relaxed_in": "r²SCAN+rVV10", "starting_structure": "a measured one from the Crystallography Open Database"}, "ground_state": {"method": "r²SCAN+rVV10", "program": "our DFT code", "energy_above_hull_meV_per_atom": 0, "magnetic_order": "none"}, "run_times": {"this_property": ["Our DFT code, r²SCAN+rVV10 single point with density of states (26 atoms, 4×4×4 k-mesh, 8×8×8 k-mesh for the density of states): 51 s on 16 vCPUs (AMD EPYC)."]}}